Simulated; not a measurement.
{"formula": "AgInTeSe", "space_group": "Cc", "property": "surface energy and band edges", "of": {"face": "(1 1 0)", "terminations": ["Se, with In at 0.67 Å, Se at 1.35 Å and In at 1.99 Å beneath it as cut", "Ag, with Te at 0.86 Å beneath it as cut"]}, "method": {"name": "r²SCAN+rVV10 on a slab, with HSE06 for the band edges that are marked so", "program": "dft", "known_error": "In our tests on ten faces, ionisation energies were on average 0.4 eV off in HSE06 and 0.8 in r²SCAN, and up to 1.1 and 1.7 too low (MgO), and seven faces' affinities 0.3 and 0.4 eV off on average, and up to 0.9 and 1.2; the surface energy is untested."}, "notes": ["The cut breaks 6.9 Ag–Se (2.63 to 2.65 Å) and 2.3 In–Te (2.79 Å) bonds per nm², for the two new faces together.", "The slab's two sides differ, so its energy and stress are their means, and any pair of numbers is in the order of the terminations.", "The slab is bare and stoichiometric. A learned potential (PET-OMat) chose its cut and starting positions, from which r²SCAN+rVV10 relaxed it, with its middle held. A reconstruction may have been missed.", "The remaining notes are on the crystal's structure and ground state.", "r²SCAN+rVV10 puts Cu's and Ag's filled d levels too high, so such a compound's gap is typically 0.6 to 1.1 eV too narrow, and can close.", "With spin–orbit coupling a gap in r²SCAN+rVV10 is usually too narrow, so it needn't be nearer the real one than the gap without."], "caution": "Some of these results are doubtful; see the notes after them.", "structure": {"cell": {"a": 8.888, "b": 8.899, "c": 7.527, "beta": 125.23}, "sites": [["Ag", "4a", 0, 0.1396, 0], ["In", "4a", 0.0198, 0.383, 0.4984], ["Te", "4a", 0.135, 0.1214, 0.7482], ["Se", "4a", 0.1362, 0.3796, 0.2495]], "relaxed_in": "r²SCAN+rVV10", "starting_structure": "a calculated one from the Open Quantum Materials Database", "slab": {"atoms": 32, "thickness_A": 22.5, "surface_cell": {"a": 6.29, "b": 7.53, "gamma": 114.1}}}, "values": {"mean_surface_energy_J_per_m2": 0.43, "ionisation_energy_eV": [5.57, 5.17], "electron_affinity_eV": [5.13, 4.73], "ionisation_energy_hse06_eV": [5.85, 5.44], "electron_affinity_hse06_eV": [4.93, 4.51], "mean_tensile_surface_stress_averaged_over_directions_N_per_m": 0.1, "outer_atoms_move_out_from_slab_middle_A": [{"Se": -0.1}, {"Ag": -1.13}]}, "ground_state": {"method": "r²SCAN+rVV10", "program": "dft", "energy_above_hull_meV_per_atom": 7, "magnetic_order": "none"}, "notes_on_the_results": {"notes": ["Relaxing forms new Ag–Ag bonds of 2.91 Å.", "It moves Ag atoms by up to 1.4 Å, so the values are of a face that has rearranged, and may no longer end as it was cut.", "The values leave out spin–orbit coupling, which takes the crystal's gap from 0.44 to 0.34 eV, and can move both band edges.", "Another cut of this face gives 0.42 J/m², as the mean of its two sides."]}, "run_times": {"this_property": ["The learned potential PET-OMat, first guess at the structure, which DFT may not use (8 atoms): 16 s on 4 vCPUs (Intel Xeon).", "The learned potential PET-OMat, screening and relaxations of candidate slabs, 3 runs (at most 128 atoms): from 43 s (1 face) to 5.5 min (14 faces) on 16 vCPUs, summing to 7.1 min.", "r²SCAN+rVV10 relaxation in a fixed cell, 12 runs (cell with vacuum): from 31 s (24 atoms, 9 k-points, 5 steps) to 2.2 min (32 atoms, 12 k-points, 6 steps) on 16 vCPUs (Intel Xeon), summing to 11 min.", "r²SCAN+rVV10 single point, 22 runs (cell with vacuum): from 17 s (24 atoms, 9 k-points) to 89 s (32 atoms, 20 k-points) on 16 vCPUs (Intel Xeon), summing to 17 min.", "r²SCAN+rVV10 single point, 3 runs (8 atoms): from 21 s (128 k-points) to 44 s (120 k-points) on 4 vCPUs (Intel Xeon), summing to 94 s.", "r²SCAN+rVV10 single point with band energies, 6 runs (bands at 20 k-points, cell with vacuum): from 75 s (32 atoms, 20 k-points) to 2.5 min (40 atoms, 16 k-points) on 16 vCPUs (Intel Xeon), summing to 11 min.", "r²SCAN+rVV10 single point with band energies (8 atoms, 75 k-points, bands at 1 k-point): 22 s on 4 vCPUs (Intel Xeon).", "HSE06 single point with band energies (8 atoms, 75 k-points, bands at 1 k-point): 35 s on 16 vCPUs (Intel Xeon).", "HSE06 single point (8 atoms, 75 k-points): 1.8 min on 16 vCPUs (AMD EPYC).", "HSE06 single point, 6 runs (24 atoms, 9 k-points, cell with vacuum): 1.9 to 2.5 min each on 16 vCPUs (Intel Xeon), summing to 14 min.", "Together these used 17 vCPU-hours.", "These runs were for 6 cuts of its faces together."]}}